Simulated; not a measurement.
{"formula": "TiV2Ir", "space_group": "Ama2", "property": "plasma frequency and Fermi velocity", "method": {"name": "r²SCAN", "program": "The DFT code and BoltzTraP2 26.3.1", "known_error": "In our tests on 28 metals, its plasma frequencies missed the measured ones by 13% in the median and were mostly too high, most of all in the magnets Fe and FeSn, at 1.7 and 2.6 times the measured."}, "notes": ["BoltzTraP2 interpolated the bands from 2700 irreducible k-points. The sums over the Fermi surface are at 300 K, without spin–orbit coupling. The plasma frequency is Drude's, unscreened. All electrons are taken to have one mean free path λ, which isn't calculated. Correlations that make electrons heavier are left out.", "These are the figures of the magnetic order that is given, and can change much with that order."], "caution": "The crystal's structure or ground state is in some doubt; see the notes after the results.", "values": {"plasma_frequency_eV": 3.18, "rms_fermi_velocity_1e5_m_per_s": 2.71, "resistivity_times_mean_free_path_1e-16_ohm_m2": 14.2, "lowest_plasma_frequency_eV": 2.89, "highest_plasma_frequency_eV": 3.4, "resistivity_times_mean_free_path_along_best_axis_1e-16_ohm_m2": 12.7, "resistivity_times_mean_free_path_along_worst_axis_1e-16_ohm_m2": 16.3}, "structure": {"cell": {"a": 4.813, "b": 6.847, "c": 6.855}, "sites": [["Ti", "4b", 0.25, 0.1253, 0], ["V", "4a", 0, 0, 0.3724], ["V", "4b", 0.25, 0.3733, 0.2485], ["Ir", "4b", 0.25, 0.2461, 0.6238]], "relaxed_in": "r²SCAN", "starting_structure": "a calculated one from the Open Quantum Materials Database"}, "ground_state": {"method": "r²SCAN", "program": "dft", "energy_above_hull_meV_per_atom": 42, "magnetic_order": "antiferromagnetic"}, "notes_on_the_results": {"notes": ["The plasma frequency is 3.40 eV along b, 3.22 along c and 2.89 along a, with a root mean square of 3.18. On their own k-mesh, these sums have 0.74 states per eV and atom at the Fermi level.", "The resistivity times λ is 12.7 × 10⁻¹⁶ Ω m² along b, 14.1 along c and 16.3 along a, with a harmonic mean of 14.2.", "The remaining notes are on the crystal's structure and ground state.", "DFT often gives a metal weak moments that the real one lacks, so this one's may not be real."]}, "run_times": {"this_property": ["r²SCAN single point with band energies, 17 runs (16 atoms, 350 k-points, spin-polarised): from 56 s (bands at 72 k-points) to 2.4 min (bands at 320 k-points) on 16 vCPUs (AMD EPYC), summing to 30 min.", "BoltzTraP2, band interpolation and Boltzmann transport, 5 runs (16 atoms, 20 bands): from 4 s (72 irreducible k-points) to 45 s (2,700 irreducible k-points) on 4 vCPUs (Intel Xeon), summing to 71 s.", "Together these used 8.1 vCPU-hours."]}}